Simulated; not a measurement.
{"formula": "AgBiP2Se6", "space_group": "R-3", "property": "an insulator's quasiparticle gap, as photoemission measures it", "method": {"name": "a repeat of G₀W₀, starting from the crystal as relaxed in r²SCAN+rVV10", "program": "VASP 6.6.1", "settings": {"start": "r²SCAN"}, "as_run": ["G₀W₀ was repeated only on a coarser k-mesh and with the smaller bases, with no estimate of the repeat's own error. The corrections for finer meshes and for the largest basis are our DFT code's in both results, and are unchecked."], "by_quantity": ["band gap, least direct gap: G₀W₀ from r²SCAN"], "the_first_calculation_in_general": "One step of many-body perturbation theory corrects a starting functional's band edges for screened exchange and correlation. Excitons, phonons and spin–orbit coupling, which usually lower absorption edges, are left out. Started from r²SCAN it averaged 0.1 eV above 24 simple solids' measured gaps, and started from HSE06 0.3, scattering by 0.2. From r²SCAN, shallow filled d levels left gaps too narrow, by 1.4 eV in CuCl and 0.5 in ZnO, probably partly because our basis is incomplete. Our DFT code calculates the quasiparticle levels. Our own scripts extrapolate them in plane waves and k-points, interpolate the corrections onto the crystal's denser bands, and for heavy atoms may estimate spin–orbit coupling from its effect in r²SCAN."}, "notes": ["VASP repeated G₀W₀ from r²SCAN on the ground state's structure, with its own PAW files, on 1 k-point. A band edge lies off that mesh, so the two codes are taken to differ there as they do on it. VASP also repeated the runs that extrapolate the basis, up to a cutoff of 165 eV in the screening, on a coarse mesh. The corrections for finer meshes and higher cutoffs are our DFT code's."], "caution": "Some of these results are doubtful; see the notes after them.", "structure": {"cell": {"a": 6.665, "c": 40.044}, "sites": [["Ag", "6c", 0, 0, 0.0932], ["Bi", "6c", 0, 0, 0.4125], ["P", "6c", 0, 0, 0.2223], ["P", "6c", 0, 0, 0.2789], ["Se", "18f", 0.0009, 0.3746, 0.6274], ["Se", "18f", 0.0113, 0.6475, 0.8716]], "relaxed_in": "r²SCAN+rVV10", "starting_structure": "a measured one from the Crystallography Open Database"}, "values": {"band_gap_by_G₀W₀_from_r²SCAN_in_eV": 2.27, "least_direct_gap_by_G₀W₀_from_r²SCAN_in_eV": 2.31, "excess_of_the_least_direct_gap_over_the_band_gap_by_G₀W₀_from_r²SCAN_in_eV": 0.04}, "notes_on_the_results": {"notes": ["Band gap by G₀W₀: 2.27 eV with VASP's runs in place of those of our DFT code, against 2.22 from our DFT code alone. The least direct gap is 2.31 eV, against 2.25.", "G₀W₀ was repeated only on a coarser k-mesh and with the smaller bases, with no estimate of the repeat's own error. The corrections for finer meshes and for the largest basis are our DFT code's in both results, and are unchecked."]}, "run_times": {"this_calculation": ["VASP, G₀W₀@r²SCAN quasiparticle energies with their ground state, 2 runs (20 atoms, 1 k-point): 14 min (1,456 bands, 105 eV screening cutoff) and 18 min (1,360 bands, 100 eV screening cutoff) on 16 vCPUs (AMD EPYC).", "VASP, G₀W₀@r²SCAN quasiparticle energies with their ground state (20 atoms, 1 k-point, 2,640 bands, 165 eV screening cutoff): 36 min on 60 vCPUs (AMD EPYC).", "Together these used 44 vCPU-hours."]}}